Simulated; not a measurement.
{"material": "Ta(110) on YF₃(111) (β-YF₃ structure)", "family": "metal films on oxides and halides", "design": {"metal": "Ta(110)", "substrate": "YF3(111)"}, "interface": "Ta(110) on YF₃(111) (β-YF₃ structure)", "metal_structure": "bcc", "model": "A clean film on a clean face, at 0 K. It is strained to a common cell with at least six of its atoms to a layer, and never to a smaller one or a multiple of that, even where the two lattices match, so it usually meets the face at many different sites. The work of adhesion is the work to part them, or twice the metal's surface energy if that is less. The contact angle follows from it by the Young–Dupré equation.", "method": "r²SCAN+rVV10 with PAW at 450 eV, in the DFT code. The learned potential PET-MAD searched for the face's reconstruction and the film's placing, and DFT relaxed the lowest that it found, with the ceramic's lower half held and the film's outer layers rigid. There is no dipole correction. Each material's crystal and surface energy, and an insulator's band edges, were calculated once beforehand, and aren't among this design's timed runs.", "check_against_measurements": {"summary": "The work of adhesion was compared with published wetting, mostly read at second hand (Harding 1970, Ogino 1973, Li 1992, Gladkikh 2015, and others). Nearly all is of liquid drops, whose works were divided by 0.78, the median ratio of the liquids' measured tensions to the calculated surface energies. On 46 pairs, changes were 0.73 J/m² off, against 0.84 for predicting none, but changes of substrate alone were no better than predicting none, and Fe, Co and Ni on silica came out about 1 J/m² too low. So the least change is supported only for a change of metal. A single contact angle, fitted to all pairs, does better, at 0.60. Pairs that reacted in the laboratory were left out, though some are allowed here, such as Ti on MgO. The angle was not scored, and the height and the barrier are unchecked. Three pairs that were found later, on Y₂O₃ and BaTiO₃, were missed by 0.4 to 0.6 J/m², and leave those figures nearly as they are. Only 16 of the listed crystals were compared, so the rest are unchecked, as are films of Sb, Bi and compounds.", "properties": {"work of adhesion": {"bar": "missed, with an error in a change of 0.73 J/m² where at most 0.45 was allowed, and 73% of signs right where 80% were needed", "least_change_taken_as_resolved": "0.8 J/m²"}}, "failed": {"a work of adhesion's change between two substrates": "an error in a change of 0.68 J/m², against a bar of 0.45 and 0.60 for predicting no change"}}, "work_of_adhesion_J_per_m2": 0.99, "work_to_part_J_per_m2": 0.99, "work_to_part_before_sides_relax_J_per_m2": 1.88, "work_to_part_by_PET_MAD_J_per_m2": 0.89, "contact_angle_degrees": 131, "metal_surface_energy_J_per_m2": 2.86, "ceramic_surface_energy_mean_of_both_faces_J_per_m2": 0.97, "first_layer_above_highest_ceramic_atom_angstrom": 2.11, "first_layer_to_nearest_ceramic_atom": {"Ta–F": {"least_angstrom": 2.08, "mean_angstrom": 2.68}, "Ta–Y": {"least_angstrom": 3.18, "mean_angstrom": 3.66}}, "in_the_top_angstrom_of_a_cell_of_the_bare_face": "4 F", "area_angstrom2": 59.5, "film_principal_strains": [0.0158, -0.0461], "angle_as_laid_between_film_shortest_in_plane_bond_and_face_shortest_repeat_degrees": 20.5, "k_mesh": [4, 3, 1], "electron_barrier_with_HSE06_edges_eV": 3.48, "ceramic_HSE06_gap_on_its_mesh_eV": 10.32, "barrier_range_over_the_middle_atoms_eV": 0.63, "barrier_definition": "The bulk's HSE06 conduction edge, lined up on the electrostatic potential at the slab's middle atoms, less the slab's r²SCAN+rVV10 Fermi level. The range is the span of those atoms' line-ups. That span is between single sites of a thin, relaxed slab, and isn't the mean's error. In 173 test designs the innermost atoms alone moved the mean by at most about 0.25 eV.", "bulk_HSE06_and_r2SCAN_edges_seconds_on_16_CPUs": 31, "crystals": ["YF₃ is indexed in Pnma, with a = 6.364 Å, b = 6.838 Å, c = 4.347 Å, as DFT relaxed it. It started from the Crystallography Open Database's entry 4124705, which PET-MAD relaxed first."], "structure_relaxed_by_PET_MAD": {"cell_angstrom": [[7.707, 0.0, 0.0], [2.452, 7.723, 0.0], [0.0, 0.0, 29.368]], "elements": ["F", "F", "F", "F", "Y", "F", "F", "Y", "Y", "F", "F", "Y", "F", "F", "F", "F", "F", "F", "F", "F", "Y", "F", "F", "Y", "Y", "F", "F", "Y", "F", "F", "F", "F", "F", "F", "F", "F", "Y", "F", "F", "Y", "Y", "F", "F", "Y", "F", "F", "F", "F", "Ta", "Ta", "Ta", "Ta", "Ta", "Ta", "Ta", "Ta", "Ta", "Ta", "Ta", "Ta", "Ta", "Ta", "Ta", "Ta", "Ta", "Ta", "Ta", "Ta", "Ta", "Ta", "Ta", "Ta", "Ta", "Ta", "Ta", "Ta", "Ta", "Ta", "Ta", "Ta"], "positions_angstrom": [[6.72, 6.795, 5.5], [1.054, 1.328, 5.818], [6.737, 3.662, 6.091], [4.523, 5.338, 6.112], [4.762, 7.451, 6.529], [2.615, 3.462, 6.693], [4.141, 1.261, 6.56], [8.161, 7.324, 7.004], [4.776, 3.373, 7.166], [6.476, 1.601, 7.388], [2.681, 6.955, 7.369], [8.327, 2.959, 7.475], [8.568, 5.274, 7.773], [6.22, 6.739, 8.098], [2.011, 1.221, 8.188], [6.459, 3.982, 8.595], [4.11, 4.926, 8.676], [8.524, 7.484, 9.17], [4.42, 2.166, 9.217], [1.962, 3.548, 9.325], [2.243, 5.787, 9.659], [7.787, 1.859, 9.786], [4.093, 7.111, 9.885], [5.788, 5.578, 10.058], [2.286, 1.556, 10.377], [6.432, 7.724, 10.61], [7.996, 5.218, 10.725], [5.831, 1.367, 10.767], [6.061, 3.6, 11.219], [3.772, 4.964, 11.239], [9.603, 7.303, 11.378], [4.014, 2.292, 11.834], [1.708, 3.095, 12.012], [6.131, 5.829, 12.424], [1.918, 0.459, 12.316], [7.13, 1.86, 12.694], [7.576, 4.101, 12.807], [5.186, 0.358, 12.95], [9.5, 5.283, 12.998], [3.564, 3.955, 13.261], [9.687, 7.441, 13.621], [3.939, 6.091, 13.784], [5.71, 3.963, 14.268], [5.722, 7.503, 13.928], [3.327, 2.059, 14.462], [0.793, 3.335, 14.632], [7.811, 6.092, 14.463], [1.157, 0.702, 14.666], [8.277, 6.201, 16.577], [10.911, 8.099, 16.706], [10.836, 11.024, 16.695], [13.439, 7.048, 17.083], [13.491, 10.005, 16.616], [10.89, 5.213, 16.891], [8.33, 8.999, 16.92], [15.853, 11.882, 16.515], [7.046, 5.17, 19.062], [9.578, 7.117, 19.108], [9.573, 10.02, 19.118], [12.138, 6.133, 19.183], [12.151, 9.065, 19.109], [12.082, 11.945, 19.106], [14.736, 8.106, 19.171], [14.683, 10.983, 19.079], [8.318, 6.159, 21.538], [10.858, 8.089, 21.538], [10.814, 10.986, 21.538], [13.441, 7.124, 21.538], [13.397, 10.02, 21.538], [10.902, 5.193, 21.538], [8.274, 9.055, 21.538], [15.937, 11.951, 21.538], [7.048, 5.193, 23.868], [9.588, 7.124, 23.868], [9.544, 10.02, 23.868], [12.172, 6.159, 23.868], [12.128, 9.055, 23.868], [12.083, 11.951, 23.868], [14.711, 8.089, 23.868], [14.667, 10.986, 23.868]]}, "structure_relaxed_by_DFT": {"cell_angstrom": [[7.707, 0.0, 0.0], [2.452, 7.723, 0.0], [0.0, 0.0, 29.368]], "elements": ["F", "F", "F", "F", "Y", "F", "F", "Y", "Y", "F", "F", "Y", "F", "F", "F", "F", "F", "F", "F", "F", "Y", "F", "F", "Y", "Y", "F", "F", "Y", "F", "F", "F", "F", "F", "F", "F", "F", "Y", "F", "F", "Y", "Y", "F", "F", "Y", "F", "F", "F", "F", "Ta", "Ta", "Ta", "Ta", "Ta", "Ta", "Ta", "Ta", "Ta", "Ta", "Ta", "Ta", "Ta", "Ta", "Ta", "Ta", "Ta", "Ta", "Ta", "Ta", "Ta", "Ta", "Ta", "Ta", "Ta", "Ta", "Ta", "Ta", "Ta", "Ta", "Ta", "Ta"], "positions_angstrom": [[6.72, 6.795, 5.5], [1.054, 1.328, 5.818], [6.737, 3.662, 6.091], [4.523, 5.338, 6.112], [4.762, 7.451, 6.529], [2.615, 3.462, 6.693], [4.141, 1.261, 6.56], [8.161, 7.324, 7.004], [4.776, 3.373, 7.166], [6.476, 1.601, 7.388], [2.681, 6.955, 7.369], [8.327, 2.959, 7.475], [8.568, 5.274, 7.773], [6.22, 6.739, 8.098], [2.011, 1.221, 8.188], [6.459, 3.982, 8.595], [4.11, 4.926, 8.676], [8.524, 7.484, 9.17], [4.42, 2.166, 9.217], [1.962, 3.548, 9.325], [2.243, 5.787, 9.659], [7.787, 1.859, 9.786], [4.093, 7.111, 9.885], [5.788, 5.578, 10.058], [2.296, 1.561, 10.39], [6.438, 7.726, 10.556], [7.988, 5.232, 10.664], [5.828, 1.351, 10.803], [6.08, 3.587, 11.166], [3.745, 4.934, 11.198], [9.623, 7.301, 11.356], [4.014, 2.3, 11.811], [1.667, 3.091, 11.962], [6.115, 5.826, 12.346], [1.973, 0.469, 12.273], [7.112, 1.847, 12.685], [7.538, 4.107, 12.8], [5.177, 0.315, 12.896], [9.456, 5.285, 12.945], [3.5, 3.93, 13.277], [9.663, 7.416, 13.626], [3.91, 6.09, 13.679], [5.674, 3.934, 14.158], [5.706, 7.472, 13.917], [3.341, 2.015, 14.398], [0.879, 3.318, 14.534], [7.712, 6.014, 14.402], [1.158, 0.705, 14.6], [8.263, 6.156, 16.535], [10.921, 8.142, 16.645], [10.87, 11.021, 16.608], [13.434, 7.022, 17.069], [13.518, 10.025, 16.606], [10.872, 5.282, 16.849], [8.331, 8.961, 16.864], [15.829, 11.839, 16.524], [7.031, 5.166, 19.034], [9.573, 7.131, 19.062], [9.578, 10.04, 19.077], [12.123, 6.137, 19.192], [12.154, 9.083, 19.072], [12.065, 11.943, 19.074], [14.733, 8.11, 19.157], [14.677, 10.986, 19.079], [8.314, 6.163, 21.457], [10.854, 8.094, 21.457], [10.81, 10.99, 21.457], [13.437, 7.129, 21.457], [13.393, 10.025, 21.457], [10.898, 5.198, 21.457], [8.27, 9.059, 21.457], [15.933, 11.956, 21.457], [7.044, 5.198, 23.787], [9.584, 7.129, 23.787], [9.54, 10.025, 23.787], [12.167, 6.163, 23.787], [12.123, 9.059, 23.787], [12.079, 11.956, 23.787], [14.707, 8.094, 23.787], [14.663, 10.99, 23.787]]}, "run_times": ["search of a film's placings with PET-MAD (80 atoms): 77 s on 16 vCPUs (AMD EPYC).", "r²SCAN+rVV10 relaxation of a slab, 5 runs (32 to 80 atoms): 39 to 246 s each on 16 vCPUs (AMD EPYC).", "r²SCAN+rVV10 levels of a slab (80 atoms): 42 s on 16 vCPUs (AMD EPYC)."]}